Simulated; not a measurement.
{"formula": "BePH3", "space_group": "C2", "property": "spin–orbit splittings at the band edges", "method": {"name": "r²SCAN with spin–orbit coupling", "program": "dft", "known_error": "In our tests on 11 semiconductors with no atom heavier than tellurium, r²SCAN's split-off energies were typically 5% under the measured ones (in Carrier and Wei, arXiv:cond-mat/0403409), while its gaps are usually too narrow, and its spin splittings have had only one test against measurement (Sakano et al., arXiv:1205.3005)."}, "notes": ["The bands, and so the gap, were made self-consistent with spin–orbit coupling, with no atom moved.", "Coordinates of k are in the reciprocal axes of the conventional cell.", "The remaining notes are on the crystal's structure and ground state.", "The gap in r²SCAN+rVV10 is typically 20 to 30% too narrow, by our tests."], "values": {"r²SCAN_gap_without_the_coupling_eV": 3.43, "r²SCAN_gap_with_the_coupling_eV": 3.43, "valence_top_at": "near k = (0.98, 0, −0.22)", "conduction_bottom_at": "zone-boundary point k = (0.5, 0.5, −0.5)", "valence_spin_splitting_meV": 5, "conduction_spin_splitting_meV": 0, "conduction_spin_splitting_coefficient_α_eV_Å": "under 0.05"}, "structure": {"cell": {"a": 8.772, "b": 6.863, "c": 4.462, "beta": 106.15}, "sites": [["Be", "4c", 0.1135, 0, 0.4931], ["P", "4c", 0.2393, 0.2733, 0.6142], ["H", "4c", 0.0384, 0.9885, 0.748], ["H", "4c", 0.1368, 0.3812, 0.7477], ["H", "4c", 0.1602, 0.7106, 0.0949]], "relaxed_in": "r²SCAN+rVV10", "starting_structure": "a calculated one from the Alexandria database"}, "ground_state": {"method": "r²SCAN+rVV10", "program": "dft", "energy_above_hull_meV_per_atom": 51, "magnetic_order": "none"}, "notes_on_the_results": {"notes": ["Without the coupling, neither edge is a threefold level that lies clear of the other bands, so no split-off energy is given.", "Spins at the valence edge: the band's two branches lie 4.8 meV apart. The edge is a valley away from the k-points at which time reversal makes them meet, so it has no linear coefficient.", "Spins at the conduction edge: the band's two branches lie within 1 meV of each other. Near the zone-boundary point k = (0.5, 0.5, −0.5) they have no splitting that is linear in k, or one with a coefficient under 0.05 eV Å. The fit gives about 0.011, which is too small to be resolved here.", "The remaining notes are on the crystal's structure and ground state.", "The crystal's relaxation began in space group P1 with 10 atoms in the primitive cell, and ended within 0.03 Å of the higher symmetry of space group C2."]}, "run_times": {"this_property": ["r²SCAN single point (10 atoms, 80 k-points): 9 s on 4 vCPUs (Intel Xeon).", "r²SCAN single point (10 atoms, 324 k-points): 16 s on 16 vCPUs (Intel Xeon).", "r²SCAN single point with band energies (10 atoms, 80 k-points, bands at 246 k-points): 9 s on 16 vCPUs (Intel Xeon).", "r²SCAN single point with band energies, 2 runs (10 atoms, 80 k-points): 8 s (bands at 15 k-points) and 12 s (bands at 73 k-points) on 4 vCPUs (Intel Xeon).", "r²SCAN+SOC single point with band energies (10 atoms, 80 k-points, with a search for the band edges over many further k-points): 10 s on 16 vCPUs (Intel Xeon).", "Together these used 11 vCPU-minutes."]}}